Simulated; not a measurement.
{"formula": "Cs2CO3", "space_group": "Pnma", "property": "spin–orbit splittings at the band edges", "method": {"name": "r²SCAN with spin–orbit coupling", "program": "dft", "known_error": "In our tests on 11 semiconductors with no atom heavier than tellurium, r²SCAN's split-off energies were typically 5% under the measured ones (in Carrier and Wei, arXiv:cond-mat/0403409), while its gaps are usually too narrow, and its spin splittings have had only one test against measurement (Sakano et al., arXiv:1205.3005)."}, "notes": ["The bands, and so the gap, were made self-consistent with spin–orbit coupling, with no atom moved.", "The crystal has an inversion, which with time reversal keeps every level twofold, so no band's spins are split.", "The remaining notes are on the crystal's structure and ground state.", "The gap in r²SCAN is typically 20 to 30% too narrow, by our tests."], "structure": {"cell": {"a": 8.045, "b": 6.225, "c": 10.48}, "sites": [["Cs", "4c", 0.0167, 0.25, 0.2172], ["Cs", "4c", 0.1707, 0.25, 0.5846], ["C", "4c", 0.269, 0.25, 0.9182], ["O", "4c", 0.3109, 0.25, 0.0377], ["O", "8d", 0.2496, 0.5698, 0.3586]], "relaxed_in": "r²SCAN", "starting_structure": "a calculated one from the Materials Cloud three-dimensional crystals database, as copied in the data set Massive Atomic Diversity"}, "values": {"r²SCAN_gap_without_the_coupling_eV": 3.69, "r²SCAN_gap_with_the_coupling_eV": 3.69, "valence_top_at": "Γ", "conduction_bottom_at": "Γ", "valence_spin_splitting_meV": 0, "valence_spin_splitting_coefficient_α_eV_Å": 0, "conduction_spin_splitting_meV": 0, "conduction_spin_splitting_coefficient_α_eV_Å": 0}, "ground_state": {"method": "r²SCAN", "program": "dft", "energy_above_hull_meV_per_atom": 0, "magnetic_order": "none"}, "notes_on_the_results": {"notes": ["Without the coupling, neither edge is a threefold level that lies clear of the other bands, so no split-off energy is given."]}, "run_times": {"this_property": ["r²SCAN+SOC single point with band energies (24 atoms, 24 k-points, with a search for the band edges over many further k-points): 27 s on 16 vCPUs (AMD EPYC)."]}}